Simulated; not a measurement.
{"formula": "Rb2RuTa3O12", "space_group": "R-3m", "property": "magnetic ground state among collinear orders", "method": {"name": "r²SCAN", "program": "dft", "known_error": "On insulators without a U in our tests, it told rightly whether a magnet has a net moment or is an antiferromagnet in 124 of 135, missed measured ordered moments by 0.4 μB on average, and gave an order to 9 of 22 that really have none. Its competing phases and elements may have used any of our builds. Put on one zero, their energies agreed within 0.13 meV per atom in nine of ten, but about one magnetic run in fifty ended in another state."}, "notes": ["The moments are spins alone, and a site's is that within a sphere whose radius is about 0.4 of its atom's shortest bond. That holds only a third to three quarters of a 4d or 5d ion's spin.", "A label such as O1 counts that element's sites, in the structure's order.", "The values with spin–orbit coupling rest on a further run, with no atom moved and the spins started along c. All the others leave it out.", "The magnetic orders were compared without spin–orbit coupling, which is strong on Ru, and can change which is lowest."], "caution": "Some of these results are doubtful; see the notes after them.", "values": {"magnetic_order": "ferromagnetic", "kind_of_order_is_decided_in_this_method": false, "net_moment_μB_per_formula_unit": 1.0, "magnetisation_T": 0.042, "site_moments_μB": {"Ru": 0.51, "O1": 0.04}, "with_spin_orbit": {"sizes_of_spin_moments_μB": {"Ru": 0.5}, "net_spin_moment_μB_per_formula_unit": 0.98}, "without_it_on_the_same_k_points": {"sizes_of_spin_moments_μB": {"Ru": 0.51}, "net_spin_moment_μB_per_formula_unit": 1.0}, "list_of_orders": [{"order": "spins opposed in all of the Ru–Ru pairs at 7.30 Å", "energy_meV_per_magnetic_atom": -0.4}, {"order": "spins opposed in 2/3 of the Ru–Ru pairs at 7.30 Å", "energy_meV_per_magnetic_atom": -0.2}, {"order": "spins opposed in 1/3 of the Ru–Ru pairs at 7.30 Å", "energy_meV_per_magnetic_atom": -0.1}, {"order": "parallel spins", "energy_meV_per_magnetic_atom": 0}]}, "structure": {"cell": {"a": 7.372, "c": 17.78}, "sites": [["Rb", "6c", 0, 0, 0.3823], ["Ru", "3a", 0, 0, 0], ["Ta", "9d", 0.5, 0, 0.5], ["O", "18h", 0.12, 0.88, 0.9401], ["O", "18h", 0.1258, 0.8742, 0.189]], "relaxed_in": "r²SCAN", "starting_structure": "a calculated one from the Alexandria database"}, "ground_state": {"method": "r²SCAN", "program": "dft", "energy_above_hull_meV_per_atom": 45}, "notes_on_the_results": {"notes": ["By their coarse meshes of k-points, the list's energies can be several meV off.", "The magnetic order is undecided, since the lowest states are too close to rank with confidence. One of them has opposed spins and no net moment, and the values are for another. The spins lie 7.3 Å or more apart and hardly couple, so they would be paramagnetic at all but the lowest temperatures.", "No state is clearly lower than this one, of those found from five collinear starts. The list's distances and energies, per Ru, are from rougher runs with fewer k-points, on the structure relaxed from parallel spins. With the full k-points, and relaxed only where that promised a gain, the best other state lies 0.2 meV per Ru lower. That is so slight that parallel spins are shown by convention. The gap depends on the order: in r²SCAN and on the same k-points, another state, with opposed spins and no net moment, has a gap that is 0.11 eV wider. The list leaves out the state without moments, which lies at +206.", "Without a U, the gap in r²SCAN of a compound with moments on an open d shell can be several times too narrow."]}}